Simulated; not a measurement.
{"formula": "MgPtGe", "space_group": "F-43m", "property": "Bader charges", "method": {"name": "r²SCAN, with Bader's analysis of the density", "program": "our DFT code", "known_error": "In our tests on over 100 crystals, our DFT code's and VASP's mean charges of an element differed by 0.01 e in the median, and by about 0.3 e at most, in perchlorates, where our DFT code's match a calculation with all the electrons."}, "notes": ["A Bader charge is not an oxidation state: in a salt it's usually smaller, and in an alloy it also counts how the atoms share the space.", "Our own script averages the atoms' charges, and gives any maximum of the density on a bond between two like atoms of a non-metal or metalloid to those atoms.", "Electrons between the atoms, as in an electride, count as an atom's unless the density has a maximum there.", "The values leave out spin–orbit coupling."], "caution": "The crystal's structure or ground state is in some doubt; see the notes after the results.", "structure": {"cell": {"a": 6.039}, "sites": [["Mg", "4a", 0, 0, 0], ["Pt", "4c", 0.25, 0.25, 0.25], ["Ge", "4b", 0.5, 0.5, 0.5]], "relaxed_in": "r²SCAN", "starting_structure": "a calculated one from the Open Quantum Materials Database"}, "values": {"mean_charges_e": {"Mg": 1.61, "Pt": -1.75, "Ge": 0.13}, "mean_basin_volumes_Å3": {"Mg": 5.8, "Pt": 29.2, "Ge": 20.0}}, "ground_state": {"method": "r²SCAN", "program": "our DFT code", "energy_above_hull_meV_per_atom": 37, "magnetic_order": "none"}, "notes_on_the_results": {"notes": ["The remaining notes are on the crystal's structure and ground state.", "The crystal lies 37 meV per atom above another structure of this formula, one from our own calculations in space group P-62c."]}, "run_times": {"this_property": ["Our DFT code, r²SCAN single point with Bader charges (3 atoms, 16×16×16 k-mesh): 9 s on 4 vCPUs (AMD EPYC)."]}}